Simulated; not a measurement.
{"material": "bilayer CuBiP₂Se₆ (group 148)", "family": "van der Waals bilayers", "design": {"layer": "CuBiP2Se6 (group 148)"}, "joint": "bilayer CuBiP₂Se₆ (group 148)", "method": "Two layers in vacuum, at 0 K, with their atoms and lattice relaxed in r²SCAN+rVV10 (PAW, 500 eV, and 700 eV for the lattice). They are also pressed up to 1.2 Å closer and relaxed again, and the lower minimum is kept. Stiffnesses are those between the layers' centres of mass, with each plane of atoms free to move as a whole, and that for shear is the mean of two directions. The parted layers keep the joint's lattice. Where a crystal has two unlike gaps that alternate, only one is calculated. Band gaps are found on a k-mesh, where any spin–orbit shift is r²SCAN's, and any shift to HSE06 is interpolated from a mesh that may be coarser. Energies and forces have no spin–orbit coupling or dipole correction. No other stacking, magnetic order or charge-density wave is sought.", "check_against_measurements": {"summary": "Against the shear modes of few-layer graphene, hBN and 18 stacks of chalcogenides, measured by Raman scattering or pump and probe, the mean shear stiffness was 38% off in a change between two of them, and it met the check's bar only without Bi₂Te₃ (Zhao et al., 2014), which had been set aside beforehand. It was too low in every case, and by 26 to 62% in the tellurides, among them MnBi₂Te₄ (Bartram et al., 2022), the only magnet or ternary, and one crystal's softer direction was threefold off (Froehlicher et al., 2017). Against breathing modes the normal stiffness was too low in 17 of 20 crystals, and most of its error is from Bi₂Te₃ and MnBi₂Te₄, whose measurements others contradict. The gap was 0.15 Å wider on average than 26 bulk crystals' (Crystallography Open Database), or 0.08 Å without the four whose outermost atoms are pnictogens. The work of separation missed its bar, and at 0.19 J/m² off in a change did no better than predicting none.", "properties": {"shear stiffness": {"bar": "met", "least_change_taken_as_resolved": "40%"}, "normal stiffness": {"bar": "missed, with an error in a change of 76% on all 20 crystals, against a bar of 28%, and 104% for predicting no change", "least_change_taken_as_resolved": "80%"}, "gap between the layers": {"bar": "missed, with an error in a change of 0.33 Å, against a bar of 0.15, and 0.64 for predicting no change", "least_change_taken_as_resolved": "0.35 Å"}}, "failed": {"work of separation": "an error in a change of 0.19 J/m², against a bar of 0.10 and 0.19 for predicting no change"}}, "start": "The layers began as they lie in a measured crystal, of space group 148 (the Crystallography Open Database's entry 4327329; Gave et al., Inorganic Chemistry, 2005). Their gap began at 3.11 Å. Once relaxed, they were pressed 1.2 Å closer and relaxed again, which led to the same energy, within 0.002 J/m².", "spins": "The calculation has no spin polarisation.", "k_mesh": [10, 10], "values": {"normal_stiffness_GPa_per_nm": 44.4, "breathing_mode_per_cm": 26.3, "breathing_mode_share_of_rigid_motion": 0.99, "shear_stiffness_GPa_per_nm": 14.2, "shear_modes_per_cm": [14.9, 14.9], "gap_between_outermost_nuclei_angstrom": 3.213, "nearest_atoms": "Se–Se", "nearest_distance_angstrom": 3.76, "work_of_separation_J_per_m2": 0.265, "rigid_pull_angstrom_and_J_per_m2": [[-0.361, 0.0438], [-0.181, 0.0093], [-0.001, 0.0], [0.179, 0.0065], [0.359, 0.0223], [0.539, 0.0429], [0.719, 0.0651], [0.899, 0.0871], [1.079, 0.1078]], "one_layer_as_it_lies_in_the_joint": {"method": "HSE06 plus r²SCAN's spin–orbit shift", "band_gap_eV": 2.01}, "bilayer": {"method": "HSE06 plus r²SCAN's spin–orbit shift", "band_gap_eV": 1.68}}, "structure_before_relaxing": {"lattice_angstrom": [[6.559, 0.0, 0.0], [-3.2795, 5.6803, 0.0], [0.0, 0.0, 25.92]], "symbols": ["Bi", "Se", "Se", "Se", "Se", "Se", "Se", "P", "P", "Cu", "Bi", "Se", "Se", "Se", "Se", "Se", "Se", "Cu", "P", "P"], "positions_angstrom": [[0.0, 0.0, 9.881], [1.188, 2.197, 11.405], [5.378, 1.854, 7.891], [0.783, 5.61, 11.405], [2.265, 3.73, 7.891], [-1.971, 3.554, 11.405], [2.196, 0.096, 7.891], [3.28, 1.893, 10.829], [3.28, 1.893, 8.59], [0.0, 3.787, 8.72], [3.28, 1.893, 16.314], [0.877, 1.914, 18.029], [2.117, 3.941, 14.52], [-2.06, 3.964, 18.029], [-0.925, 1.876, 14.52], [1.183, 5.482, 18.029], [-1.192, 5.544, 14.52], [0.0, 3.787, 16.174], [0.0, 0.0, 17.399], [0.0, 0.0, 15.152]], "layer": [0, 0, 0, 0, 0, 0, 0, 0, 0, 0, 1, 1, 1, 1, 1, 1, 1, 1, 1, 1]}, "structure": {"lattice_angstrom": [[6.5618, 0.0, 0.0], [-3.2809, 5.6827, 0.0], [0.0, 0.0, 25.92]], "symbols": ["Bi", "Se", "Se", "Se", "Se", "Se", "Se", "P", "P", "Cu", "Bi", "Se", "Se", "Se", "Se", "Se", "Se", "Cu", "P", "P"], "positions_angstrom": [[0.0, 0.0, 9.876], [1.197, 2.203, 11.344], [5.382, 1.816, 7.79], [0.775, 5.618, 11.344], [2.298, 3.753, 7.79], [-1.972, 3.545, 11.344], [2.162, 0.114, 7.79], [3.281, 1.894, 10.773], [3.281, 1.894, 8.504], [0.0, 3.788, 8.309], [3.281, 1.894, 16.642], [0.796, 1.944, 18.131], [2.296, 3.829, 14.557], [-1.995, 4.022, 18.131], [-1.113, 1.78, 14.557], [1.2, 5.4, 18.131], [-1.183, 5.756, 14.557], [0.0, 3.788, 15.045], [0.0, 0.0, 17.551], [0.0, 0.0, 15.285]], "layer": [0, 0, 0, 0, 0, 0, 0, 0, 0, 0, 1, 1, 1, 1, 1, 1, 1, 1, 1, 1]}, "run_times": ["r²SCAN+rVV10 relaxation of the lattice in the DFT code, 2 runs (20 atoms): 360 to 1,797 s each on 16 vCPUs (AMD EPYC, Intel Xeon).", "r²SCAN+rVV10 relaxation, 3 runs (10 to 20 atoms): 67 to 77 s each on 16 vCPUs (AMD EPYC, Intel Xeon).", "r²SCAN+rVV10 single points, 9 runs (20 atoms): 348 to 1,388 s each on 16 vCPUs (AMD EPYC, Intel Xeon).", "r²SCAN+rVV10 band edges, 4 runs (10 to 20 atoms): 12 to 29 s each on 16 vCPUs (AMD EPYC).", "r²SCAN spin–orbit band edges (10 atoms): 80 s on 16 vCPUs (AMD EPYC).", "HSE06 band edges, 2 runs (10 to 20 atoms): 46 to 162 s each on 16 vCPUs (AMD EPYC).", "r²SCAN spin–orbit band edges (20 atoms): 81 s on 60 vCPUs (AMD EPYC)."]}